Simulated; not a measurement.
{"formula": "Ba2ScNbO6", "space_group": "Fm-3m", "property": "elastic stiffness", "method": {"name": "r²SCAN, from the stresses under strains of about 1% with the atoms relaxed, at 0 K", "program": "dft", "known_error": "In our tests of r²SCAN on semiconductors and insulators without moments, the bulk modulus was typically 6% from the measured one (167 crystals), and the shear modulus 4%, mostly too high (57)."}, "notes": ["The constants are the independent ones, in Voigt's notation.", "The first three moduli are a polycrystal's, as Hill's means of Reuss's and Voigt's bounds, and they give the sound speeds and the Debye temperature. The hydrostatic bulk modulus is a single crystal's, in the limit of zero pressure. The minimum conductivity is Cahill's estimate of what vibrations alone would carry in the same solid fully disordered, at high temperature, and isn't the crystal's.", "An elastically stable crystal can still have unstable vibrations.", "The remaining notes are on the crystal's structure and ground state.", "In a wide-gap oxide of Ti, V, Nb, Ta, Mo or W, the gap in r²SCAN is typically 0 to 15% below the measured edge of absorption, by our tests."], "structure": {"cell": {"a": 8.238}, "sites": [["Ba", "8c", 0.25, 0.25, 0.25], ["Sc", "4a", 0, 0, 0], ["Nb", "4b", 0.5, 0.5, 0.5], ["O", "24e", 0.2571, 0, 0]], "relaxed_in": "r²SCAN", "starting_structure": "a calculated one from the Materials Project"}, "values": {"bulk_modulus_GPa": 160, "shear_modulus_GPa": 101, "young_modulus_GPa": 250, "poisson_ratio": 0.24, "elastically_stable": true, "elastic_constants_GPa": {"C11": 296, "C12": 92.5, "C44": 99.9}, "density_g_per_cm3": 6.04, "hydrostatic_bulk_modulus_GPa": 160, "bulk_modulus_bounds_GPa": [160, 160], "shear_modulus_bounds_GPa": [101, 101], "universal_anisotropy_index": 0.0, "bulk_over_shear_modulus": 1.59, "young_moduli_along_x_y_z_GPa": [252, 252, 252], "linear_compressibilities_along_x_y_z_per_TPa": [2.08, 2.08, 2.08], "longitudinal_sound_speed_km_per_s": 6.98, "transverse_sound_speed_km_per_s": 4.08, "mean_sound_speed_km_per_s": 4.53, "debye_temperature_K": 559, "minimum_lattice_thermal_conductivity_W_per_m_K": 1.5}, "ground_state": {"method": "r²SCAN", "program": "dft", "energy_above_hull_meV_per_atom": 0, "magnetic_order": "none"}, "run_times": {"this_property": ["r²SCAN relaxation in a fixed cell for the elastic constants, 2 runs (10 atoms, 5×5×5 k-mesh, 4 steps): 10 to 12 s each on 4 vCPUs (AMD EPYC 9R45)."]}}